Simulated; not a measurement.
{"material": "amorphous Ti₀.₉Si₀.₁O₂ on GaN", "family": "amorphous insulators on GaN and silicon carbide", "design": {"channel": "GaN", "host": "Ti", "guest": "Si", "share": 0.1, "nitrogen": 0}, "what": "one periodic stack of amorphous Ti₀.₉Si₀.₁O₂ and GaN(0001), with two interfaces", "formula": "Ga120Ti33H18N120O83Si4", "method": "Quenched from the melt with the learned potential PET-MAD, and partly relaxed in r²SCAN with the channel's inner planes held. The barriers use this stack's line-up, HSE06 edges for the channel, and dielectric-dependent PBE0 edges for the vibrating glass. The channel is two mirrored halves, whose backs are capped with hydrogen and face each other across a gap.", "check_against_measurements": {"summary": "Barriers for holes were compared with 18 photoemission values from three groups, mostly of simple oxides on GaN. A change of insulator within one group's values was 0.63 eV off, against 1.03 eV for predicting no change, but among the metal oxides alone it was hardly better than predicting no change. Barriers for electrons failed the same check (1.6 eV off, no better than no change), and oxynitrides, the interface's own dipole and the other properties are unchecked.", "properties": {"barrier for holes": {"bar": "missed, with an error in a change of 0.63 eV, where 0.5 was allowed and predicting no change gives 1.03", "least_change_taken_as_resolved": "0.65 eV"}}, "failed": {"barrier for electrons": "an error in a change of 1.63 eV, against a bar of 0.50 and 1.60 for predicting no change"}}, "known_limit": "Against 12 measured cases on GaN and SiC, ten of this method's conduction edges were within about 0.8 eV, as often high as low. MgO's was about 3 eV too low, and that of an oxide of Al and Ti 1.5 eV too high. So a change in the barrier for electrons between insulators was no better than predicting none.", "caveats": ["By our own rule, a cell is partly crystallised if its cations' strongest Bragg peak is over half a perfect crystal's. Glassy ones have 0.15 to 0.4 of it, and some lie between.", "The hybrid's gaps of these glasses can miss those of real films by about 2 eV either way. Silica's is 9.9 eV against a measured 8.9 (Afanas'ev and Stesmans, 2000), and MgO's barriers on GaN are 2.3 eV for holes and 0.1 for electrons, against a measured 1.2 and 2.8 (Supardan and colleagues, 2019)."], "against_photoemission": "This very pair wasn't compared. In the check's TiO₂ on GaN, the insulator's conduction edge over the channel's valence edge is 0.53 eV above one group's measured value, and the barrier for holes is 0.34 eV above one group's measured value. This design may miss by another amount.", "quench_ps": 13.8, "partly_crystallised": false, "strongest_bragg_peak_of_the_cations": 0.23, "barriers_ev": {"electrons": 0.723, "holes": 1.123}, "r2scan_gap_at_one_k_point_ev": 1.983, "largest_force_left_ev_angstrom": 0.073, "structure_from_learned_potential": {"lattice_angstrom": [[9.567, 5.524, 0.0], [-9.567, 5.524, 0.0], [0.0, 0.0, 46.166]], "sites_fractional": [["Ga", 0.001, 0.5001, 0.6014], ["Ga", 0.1646, 0.835, 0.6081], ["Ga", 0.0057, 0.015, 0.6092], ["Ga", 0.1696, 0.3347, 0.6094], ["Ga", 0.336, 0.6701, 0.6073], ["Ga", 0.3359, 0.1686, 0.6045], ["Ga", 0.4991, 0.5015, 0.6078], ["Ga", 0.6672, 0.8387, 0.6099], ["Ga", 0.4986, 0.0017, 0.6075], ["Ga", 0.6648, 0.3377, 0.6089], ["Ga", 0.8361, 0.6742, 0.6072], ["Ga", 0.8316, 0.176, 0.6097], ["N", 0.1671, 0.6685, 0.5934], ["N", 0.331, 0.9971, 0.5932], ["N", 0.1721, 0.1742, 0.5925], ["N", 0.3352, 0.5027, 0.5937], ["N", 0.5021, 0.8367, 0.5939], ["N", 0.5036, 0.3392, 0.5928], ["N", 0.6663, 0.6715, 0.5945], ["N", 0.833, 0.0081, 0.5958], ["N", 0.6637, 0.1713, 0.594], ["N", 0.8344, 0.503, 0.5941], ["N", 0.0006, 0.8432, 0.5946], ["N", 0.0027, 0.3338, 0.5937], ["Ga", 0.1684, 0.6683, 0.5509], ["Ga", 0.3334, 0.9992, 0.5513], ["Ga", 0.167, 0.1677, 0.5511], ["Ga", 0.3335, 0.4998, 0.5518], ["Ga", 0.5011, 0.8339, 0.5519], ["Ga", 0.5009, 0.3347, 0.5511], ["Ga", 0.6657, 0.6675, 0.5521], ["Ga", 0.833, 0.0009, 0.5528], ["Ga", 0.6663, 0.1673, 0.552], ["Ga", 0.8317, 0.4998, 0.5511], ["Ga", 0.0004, 0.8356, 0.5521], ["Ga", 0.0006, 0.3314, 0.5512], ["N", 0.0, 0.5, 0.5376], ["N", 0.1667, 0.8333, 0.5376], ["N", 0.0, 0.0, 0.5376], ["N", 0.1667, 0.3333, 0.5376], ["N", 0.3333, 0.6667, 0.5376], ["N", 0.3333, 0.1667, 0.5376], ["N", 0.5, 0.5, 0.5376], ["N", 0.6667, 0.8333, 0.5376], ["N", 0.5, 0.0, 0.5376], ["N", 0.6667, 0.3333, 0.5376], ["N", 0.8333, 0.6667, 0.5376], ["N", 0.8333, 0.1667, 0.5376], ["Ga", 0.0, 0.5, 0.4952], ["Ga", 0.1667, 0.8333, 0.4952], ["Ga", 0.0, 0.0, 0.4952], ["Ga", 0.1667, 0.3333, 0.4952], ["Ga", 0.3333, 0.6667, 0.4952], ["Ga", 0.3333, 0.1667, 0.4952], ["Ga", 0.5, 0.5, 0.4952], ["Ga", 0.6667, 0.8333, 0.4952], ["Ga", 0.5, 0.0, 0.4952], ["Ga", 0.6667, 0.3333, 0.4952], ["Ga", 0.8333, 0.6667, 0.4952], ["Ga", 0.8333, 0.1667, 0.4952], ["N", 0.1667, 0.6667, 0.4814], ["N", 0.3333, 1.0, 0.4814], ["N", 0.1667, 0.1667, 0.4814], ["N", 0.3333, 0.5, 0.4814], ["N", 0.5, 0.8333, 0.4814], ["N", 0.5, 0.3333, 0.4814], ["N", 0.6667, 0.6667, 0.4814], ["N", 0.8333, 1.0, 0.4814], ["N", 0.6667, 0.1667, 0.4814], ["N", 0.8333, 0.5, 0.4814], ["N", 0.0, 0.8333, 0.4814], ["N", 1.0, 0.3333, 0.4814], ["Ga", 0.1667, 0.6667, 0.439], ["Ga", 0.3333, 1.0, 0.439], ["Ga", 0.1667, 0.1667, 0.439], ["Ga", 0.3333, 0.5, 0.439], ["Ga", 0.5, 0.8333, 0.439], ["Ga", 0.5, 0.3333, 0.439], ["Ga", 0.6667, 0.6667, 0.439], ["Ga", 0.8333, 1.0, 0.439], ["Ga", 0.6667, 0.1667, 0.439], ["Ga", 0.8333, 0.5, 0.439], ["Ga", 0.0, 0.8333, 0.439], ["Ga", 1.0, 0.3333, 0.439], ["N", 0.0, 0.5, 0.4251], ["N", 0.1667, 0.8333, 0.4251], ["N", 0.0, 0.0, 0.4251], ["N", 0.1667, 0.3333, 0.4251], ["N", 0.3333, 0.6667, 0.4251], ["N", 0.3333, 0.1667, 0.4251], ["N", 0.5, 0.5, 0.4251], ["N", 0.6667, 0.8333, 0.4251], ["N", 0.5, 0.0, 0.4251], ["N", 0.6667, 0.3333, 0.4251], ["N", 0.8333, 0.6667, 0.4251], ["N", 0.8333, 0.1667, 0.4251], ["Ga", 0.0, 0.5, 0.3827], ["Ga", 0.1667, 0.8333, 0.3827], ["Ga", 0.0, 0.0, 0.3827], ["Ga", 0.1667, 0.3333, 0.3827], ["Ga", 0.3333, 0.6667, 0.3827], ["Ga", 0.3333, 0.1667, 0.3827], ["Ga", 0.5, 0.5, 0.3827], ["Ga", 0.6667, 0.8333, 0.3827], ["Ga", 0.5, 0.0, 0.3827], ["Ga", 0.6667, 0.3333, 0.3827], ["Ga", 0.8333, 0.6667, 0.3827], ["Ga", 0.8333, 0.1667, 0.3827], ["N", 0.1667, 0.6667, 0.3689], ["N", 0.3333, 1.0, 0.3689], ["N", 0.1667, 0.1667, 0.3689], ["N", 0.3333, 0.5, 0.3689], ["N", 0.5, 0.8333, 0.3689], ["N", 0.5, 0.3333, 0.3689], ["N", 0.6667, 0.6667, 0.3689], ["N", 0.8333, 1.0, 0.3689], ["N", 0.6667, 0.1667, 0.3689], ["N", 0.8333, 0.5, 0.3689], ["N", 0.0, 0.8333, 0.3689], ["N", 1.0, 0.3333, 0.3689], ["H", 0.3333, 1.0, 0.3468], ["H", 0.1667, 0.1667, 0.3468], ["H", 0.3333, 0.5, 0.3468], ["H", 0.5, 0.8333, 0.3468], ["H", 0.6667, 0.6667, 0.3468], ["H", 0.6667, 0.1667, 0.3468], ["H", 0.8333, 0.5, 0.3468], ["H", 0.0, 0.8333, 0.3468], ["H", 1.0, 0.3333, 0.3468], ["Ga", 0.9977, 0.5009, 0.0017], ["Ga", 0.1671, 0.8336, 0.0012], ["Ga", 0.0004, 0.004, 0.9984], ["Ga", 0.1644, 0.3366, 0.0017], ["Ga", 0.3329, 0.6636, 0.0004], ["Ga", 0.3318, 0.1656, 0.0007], ["Ga", 0.4966, 0.4983, 0.0001], ["Ga", 0.6685, 0.8358, 0.0003], ["Ga", 0.4972, 0.9973, 0.9994], ["Ga", 0.6646, 0.3324, 0.001], ["Ga", 0.8327, 0.6655, 0.0009], ["Ga", 0.8349, 0.1682, 0.002], ["N", 0.1661, 0.6647, 0.0145], ["N", 0.3335, 0.0009, 0.0146], ["N", 0.1652, 0.169, 0.0138], ["N", 0.3327, 0.5001, 0.0151], ["N", 0.5, 0.8315, 0.0139], ["N", 0.498, 0.3328, 0.0138], ["N", 0.6649, 0.6659, 0.0132], ["N", 0.8356, 0.0013, 0.0146], ["N", 0.6642, 0.1643, 0.0134], ["N", 0.8311, 0.4994, 0.0151], ["N", 0.9996, 0.8363, 0.013], ["N", 0.9984, 0.3356, 0.0156], ["Ga", 0.1669, 0.6662, 0.0565], ["Ga", 0.3338, 0.0003, 0.0564], ["Ga", 0.1661, 0.1666, 0.056], ["Ga", 0.3334, 0.5003, 0.0567], ["Ga", 0.5001, 0.8331, 0.056], ["Ga", 0.4995, 0.3333, 0.0562], ["Ga", 0.6662, 0.6666, 0.0559], ["Ga", 0.8342, 0.0, 0.0564], ["Ga", 0.666, 0.1659, 0.0561], ["Ga", 0.8332, 0.4999, 0.0568], ["Ga", 0.0001, 0.8344, 0.0558], ["Ga", 0.0001, 0.3338, 0.0571], ["N", 0.0, 0.5, 0.0701], ["N", 0.1667, 0.8333, 0.0701], ["N", 0.0, 0.0, 0.0701], ["N", 0.1667, 0.3333, 0.0701], ["N", 0.3333, 0.6667, 0.0701], ["N", 0.3333, 0.1667, 0.0701], ["N", 0.5, 0.5, 0.0701], ["N", 0.6667, 0.8333, 0.0701], ["N", 0.5, 0.0, 0.0701], ["N", 0.6667, 0.3333, 0.0701], ["N", 0.8333, 0.6667, 0.0701], ["N", 0.8333, 0.1667, 0.0701], ["Ga", 0.0, 0.5, 0.1125], ["Ga", 0.1667, 0.8333, 0.1125], ["Ga", 0.0, 0.0, 0.1125], ["Ga", 0.1667, 0.3333, 0.1125], ["Ga", 0.3333, 0.6667, 0.1125], ["Ga", 0.3333, 0.1667, 0.1125], ["Ga", 0.5, 0.5, 0.1125], ["Ga", 0.6667, 0.8333, 0.1125], ["Ga", 0.5, 0.0, 0.1125], ["Ga", 0.6667, 0.3333, 0.1125], ["Ga", 0.8333, 0.6667, 0.1125], ["Ga", 0.8333, 0.1667, 0.1125], ["N", 0.1667, 0.6667, 0.1264], ["N", 0.3333, 1.0, 0.1264], ["N", 0.1667, 0.1667, 0.1264], ["N", 0.3333, 0.5, 0.1264], ["N", 0.5, 0.8333, 0.1264], ["N", 0.5, 0.3333, 0.1264], ["N", 0.6667, 0.6667, 0.1264], ["N", 0.8333, 1.0, 0.1264], ["N", 0.6667, 0.1667, 0.1264], ["N", 0.8333, 0.5, 0.1264], ["N", 0.0, 0.8333, 0.1264], ["N", 1.0, 0.3333, 0.1264], ["Ga", 0.1667, 0.6667, 0.1688], ["Ga", 0.3333, 1.0, 0.1688], ["Ga", 0.1667, 0.1667, 0.1688], ["Ga", 0.3333, 0.5, 0.1688], ["Ga", 0.5, 0.8333, 0.1688], ["Ga", 0.5, 0.3333, 0.1688], ["Ga", 0.6667, 0.6667, 0.1688], ["Ga", 0.8333, 1.0, 0.1688], ["Ga", 0.6667, 0.1667, 0.1688], ["Ga", 0.8333, 0.5, 0.1688], ["Ga", 0.0, 0.8333, 0.1688], ["Ga", 1.0, 0.3333, 0.1688], ["N", 0.0, 0.5, 0.1826], ["N", 0.1667, 0.8333, 0.1826], ["N", 0.0, 0.0, 0.1826], ["N", 0.1667, 0.3333, 0.1826], ["N", 0.3333, 0.6667, 0.1826], ["N", 0.3333, 0.1667, 0.1826], ["N", 0.5, 0.5, 0.1826], ["N", 0.6667, 0.8333, 0.1826], ["N", 0.5, 0.0, 0.1826], ["N", 0.6667, 0.3333, 0.1826], ["N", 0.8333, 0.6667, 0.1826], ["N", 0.8333, 0.1667, 0.1826], ["Ga", 0.0, 0.5, 0.225], ["Ga", 0.1667, 0.8333, 0.225], ["Ga", 0.0, 0.0, 0.225], ["Ga", 0.1667, 0.3333, 0.225], ["Ga", 0.3333, 0.6667, 0.225], ["Ga", 0.3333, 0.1667, 0.225], ["Ga", 0.5, 0.5, 0.225], ["Ga", 0.6667, 0.8333, 0.225], ["Ga", 0.5, 0.0, 0.225], ["Ga", 0.6667, 0.3333, 0.225], ["Ga", 0.8333, 0.6667, 0.225], ["Ga", 0.8333, 0.1667, 0.225], ["N", 0.1667, 0.6667, 0.2389], ["N", 0.3333, 1.0, 0.2389], ["N", 0.1667, 0.1667, 0.2389], ["N", 0.3333, 0.5, 0.2389], ["N", 0.5, 0.8333, 0.2389], ["N", 0.5, 0.3333, 0.2389], ["N", 0.6667, 0.6667, 0.2389], ["N", 0.8333, 1.0, 0.2389], ["N", 0.6667, 0.1667, 0.2389], ["N", 0.8333, 0.5, 0.2389], ["N", 0.0, 0.8333, 0.2389], ["N", 1.0, 0.3333, 0.2389], ["H", 0.3333, 1.0, 0.261], ["H", 0.1667, 0.1667, 0.261], ["H", 0.3333, 0.5, 0.261], ["H", 0.5, 0.8333, 0.261], ["H", 0.6667, 0.6667, 0.261], ["H", 0.6667, 0.1667, 0.261], ["H", 0.8333, 0.5, 0.261], ["H", 0.0, 0.8333, 0.261], ["H", 1.0, 0.3333, 0.261], ["O", 0.4566, 0.4906, 0.9611], ["Ti", 0.8341, 0.7207, 0.9256], ["O", 0.0811, 0.7373, 0.7783], ["O", 0.2596, 0.2318, 0.687], ["O", 0.8067, 0.6375, 0.7419], ["O", 0.943, 0.8204, 0.8625], ["O", 0.7064, 0.1211, 0.6948], ["O", 0.1476, 0.4667, 0.9107], ["O", 0.3271, 0.9823, 0.7815], ["O", 0.8256, 0.8758, 0.7713], ["O", 0.5109, 0.0021, 0.6469], ["O", 0.8732, 0.1821, 0.9626], ["Ti", 0.5582, 0.2083, 0.8419], ["Ti", 0.7973, 0.4565, 0.9384], ["O", 0.7366, 0.5442, 0.9124], ["O", 0.1853, 0.0167, 0.9046], ["O", 0.9808, 0.2882, 0.8624], ["O", 0.4281, 0.5838, 0.9042], ["Si", 0.1401, 0.8511, 0.6778], ["Ti", 0.2883, 0.3151, 0.8332], ["O", 0.0289, 0.7246, 0.6987], ["Ti", 0.8508, 0.1293, 0.7172], ["O", 0.2568, 0.4442, 0.8611], ["Ti", 0.9925, 0.7208, 0.7364], ["O", 0.5395, 0.0478, 0.8231], ["O", 0.7772, 0.0856, 0.755], ["Ti", 0.4361, 0.9016, 0.7908], ["Ti", 0.0079, 0.3146, 0.8218], ["Si", 0.0008, 0.4614, 0.7131], ["O", 0.6959, 0.681, 0.695], ["Ti", 0.6296, 0.8011, 0.6867], ["O", 0.0497, 0.477, 0.8053], ["Ti", 0.4087, 0.6908, 0.7304], ["O", 0.1568, 0.3733, 0.9624], ["O", 0.6735, 0.844, 0.6501], ["O", 0.8607, 0.429, 0.6943], ["O", 0.5611, 0.4669, 0.768], ["O", 0.9995, 0.7513, 0.9157], ["O", 0.8417, 0.9472, 0.8285], ["Ti", 0.6135, 0.5026, 0.8053], ["O", 0.8275, 0.8817, 0.9093], ["O", 0.7101, 0.872, 0.9615], ["O", 0.7044, 0.0575, 0.9174], ["O", 0.0109, 0.0251, 0.9574], ["Si", 0.0983, 0.1121, 0.6765], ["O", 0.4648, 0.4896, 0.8303], ["O", 0.3624, 0.2003, 0.8313], ["O", 0.3625, 0.1685, 0.6431], ["O", 0.5633, 0.6895, 0.745], ["O", 0.743, 0.9191, 0.7159], ["Ti", 0.4575, 0.6052, 0.8644], ["Ti", 0.2216, 0.6254, 0.8824], ["O", 0.9641, 0.4748, 0.9614], ["Ti", 0.3235, 0.8157, 0.9445], ["O", 0.0403, 0.1069, 0.6439], ["O", 0.6535, 0.3656, 0.6496], ["Ti", 0.0791, 0.7959, 0.8786], ["Ti", 0.7068, 0.0276, 0.8263], ["O", 0.7743, 0.6624, 0.81], ["O", 0.8202, 0.6553, 0.6462], ["O", 0.2947, 0.915, 0.6919], ["Ti", 0.6845, 0.9019, 0.7567], ["Ti", 0.4313, 0.2738, 0.6738], ["O", 0.521, 0.1821, 0.6898], ["Ti", 0.8018, 0.1867, 0.8883], ["O", 0.9641, 0.3146, 0.727], ["Ti", 0.8147, 0.0118, 0.9372], ["O", 0.0208, 0.5619, 0.7414], ["Ti", 0.6254, 0.559, 0.732], ["Ti", 0.2751, 0.5317, 0.6706], ["O", 0.7117, 0.2331, 0.8625], ["Ti", 0.2842, 0.0913, 0.8687], ["Ti", 0.3335, 0.4919, 0.9374], ["O", 0.1899, 0.3852, 0.6474], ["O", 0.6404, 0.3687, 0.8213], ["O", 0.8303, 0.2592, 0.6446], ["O", 0.298, 0.7355, 0.8005], ["O", 0.3839, 0.7121, 0.8589], ["O", 0.1435, 0.5358, 0.6944], ["O", 0.7429, 0.0118, 0.8663], ["O", 0.6131, 0.8921, 0.7994], ["O", 0.1379, 0.7943, 0.6459], ["O", 0.1826, 0.8131, 0.9626], ["Ti", 0.4785, 0.9947, 0.684], ["O", 0.3319, 0.6583, 0.9592], ["O", 0.3425, 0.6753, 0.6467], ["Ti", 0.6722, 0.5469, 0.6672], ["O", 0.2514, 0.2984, 0.9184], ["O", 0.2626, 0.5828, 0.7537], ["O", 0.8502, 0.3454, 0.9157], ["O", 0.8385, 0.1861, 0.8101], ["O", 0.2301, 0.919, 0.8568], ["O", 0.5021, 0.4855, 0.6489], ["Ti", 0.1311, 0.3019, 0.8872], ["Ti", 0.146, 0.6074, 0.7781], ["O", 0.2711, 0.7722, 0.9057], ["O", 0.9931, 0.1245, 0.6987], ["O", 0.147, 0.2818, 0.8095], ["O", 0.3056, 0.1445, 0.9613], ["O", 0.0833, 0.9506, 0.8018], ["O", 0.4713, 0.961, 0.9606], ["O", 0.0763, 0.6319, 0.8676], ["O", 0.4805, 0.8659, 0.7542], ["O", 0.1768, 0.1896, 0.8645], ["O", 0.1012, 0.9125, 0.7448], ["Si", 0.1615, 0.9121, 0.7769], ["O", 0.6497, 0.7139, 0.8642], ["Ti", 0.9959, 0.3456, 0.9406], ["Ti", 0.7342, 0.2791, 0.6734], ["Ti", 0.806, 0.872, 0.8674], ["O", 0.4202, 0.5885, 0.6988], ["O", 0.4648, 0.1748, 0.8775], ["O", 0.0904, 0.9637, 0.68], ["O", 0.6646, 0.3424, 0.9612], ["Ti", 0.1796, 0.1167, 0.9355], ["O", 0.5772, 0.429, 0.7023], ["Ti", 0.891, 0.851, 0.8037], ["O", 0.4868, 0.838, 0.6996], ["O", 0.8323, 0.6423, 0.9614], ["O", 0.9734, 0.1895, 0.9125]]}, "structure_after_r2scan": {"lattice_angstrom": [[9.567, 5.524, 0.0], [-9.567, 5.524, 0.0], [0.0, 0.0, 46.166]], "sites_fractional": [["Ga", 0.0031, 0.5025, 0.6021], ["Ga", 0.1628, 0.8283, 0.6077], ["Ga", 0.0045, 0.0109, 0.6092], ["Ga", 0.1726, 0.3341, 0.6087], ["Ga", 0.3354, 0.667, 0.6067], ["Ga", 0.336, 0.1685, 0.6062], ["Ga", 0.5018, 0.5026, 0.6065], ["Ga", 0.6671, 0.8347, 0.6099], ["Ga", 0.4996, 0.9997, 0.6075], ["Ga", 0.6643, 0.334, 0.6085], ["Ga", 0.8353, 0.6706, 0.6075], ["Ga", 0.8327, 0.1717, 0.6093], ["N", 0.1694, 0.6668, 0.592], ["N", 0.3305, 0.9961, 0.5943], ["N", 0.1715, 0.1709, 0.5929], ["N", 0.336, 0.5015, 0.593], ["N", 0.5025, 0.8347, 0.5941], ["N", 0.503, 0.3364, 0.5929], ["N", 0.6691, 0.6715, 0.5937], ["N", 0.8325, 0.0042, 0.5956], ["N", 0.665, 0.169, 0.5939], ["N", 0.8343, 0.5002, 0.594], ["N", 0.0004, 0.84, 0.5948], ["N", 0.0038, 0.3342, 0.5945], ["Ga", 0.1683, 0.6678, 0.5504], ["Ga", 0.3331, 0.9993, 0.5519], ["Ga", 0.1673, 0.1673, 0.5514], ["Ga", 0.3336, 0.4998, 0.5515], ["Ga", 0.5011, 0.8337, 0.5519], ["Ga", 0.5005, 0.3339, 0.5513], ["Ga", 0.6667, 0.6679, 0.5518], ["Ga", 0.8328, 0.0001, 0.5527], ["Ga", 0.6664, 0.1671, 0.5519], ["Ga", 0.8319, 0.4997, 0.5512], ["Ga", 0.0001, 0.8351, 0.5522], ["Ga", 0.0007, 0.3319, 0.5515], ["N", 0.0, 0.5, 0.5376], ["N", 0.1667, 0.8333, 0.5376], ["N", 0.0, 0.0, 0.5376], ["N", 0.1667, 0.3333, 0.5376], ["N", 0.3333, 0.6667, 0.5376], ["N", 0.3333, 0.1667, 0.5376], ["N", 0.5, 0.5, 0.5376], ["N", 0.6667, 0.8333, 0.5376], ["N", 0.5, 0.0, 0.5376], ["N", 0.6667, 0.3333, 0.5376], ["N", 0.8333, 0.6667, 0.5376], ["N", 0.8333, 0.1667, 0.5376], ["Ga", 0.0, 0.5, 0.4952], ["Ga", 0.1667, 0.8333, 0.4952], ["Ga", 0.0, 0.0, 0.4952], ["Ga", 0.1667, 0.3333, 0.4952], ["Ga", 0.3333, 0.6667, 0.4952], ["Ga", 0.3333, 0.1667, 0.4952], ["Ga", 0.5, 0.5, 0.4952], ["Ga", 0.6667, 0.8333, 0.4952], ["Ga", 0.5, 0.0, 0.4952], ["Ga", 0.6667, 0.3333, 0.4952], ["Ga", 0.8333, 0.6667, 0.4952], ["Ga", 0.8333, 0.1667, 0.4952], ["N", 0.1667, 0.6667, 0.4814], ["N", 0.3333, 1.0, 0.4814], ["N", 0.1667, 0.1667, 0.4814], ["N", 0.3333, 0.5, 0.4814], ["N", 0.5, 0.8333, 0.4814], ["N", 0.5, 0.3333, 0.4814], ["N", 0.6667, 0.6667, 0.4814], ["N", 0.8333, 1.0, 0.4814], ["N", 0.6667, 0.1667, 0.4814], ["N", 0.8333, 0.5, 0.4814], ["N", 0.0, 0.8333, 0.4814], ["N", 1.0, 0.3333, 0.4814], ["Ga", 0.1667, 0.6667, 0.439], ["Ga", 0.3333, 1.0, 0.439], ["Ga", 0.1667, 0.1667, 0.439], ["Ga", 0.3333, 0.5, 0.439], ["Ga", 0.5, 0.8333, 0.439], ["Ga", 0.5, 0.3333, 0.439], ["Ga", 0.6667, 0.6667, 0.439], ["Ga", 0.8333, 1.0, 0.439], ["Ga", 0.6667, 0.1667, 0.439], ["Ga", 0.8333, 0.5, 0.439], ["Ga", 0.0, 0.8333, 0.439], ["Ga", 1.0, 0.3333, 0.439], ["N", 0.0, 0.5, 0.4251], ["N", 0.1667, 0.8333, 0.4251], ["N", 0.0, 0.0, 0.4251], ["N", 0.1667, 0.3333, 0.4251], ["N", 0.3333, 0.6667, 0.4251], ["N", 0.3333, 0.1667, 0.4251], ["N", 0.5, 0.5, 0.4251], ["N", 0.6667, 0.8333, 0.4251], ["N", 0.5, 0.0, 0.4251], ["N", 0.6667, 0.3333, 0.4251], ["N", 0.8333, 0.6667, 0.4251], ["N", 0.8333, 0.1667, 0.4251], ["Ga", 0.0, 0.5, 0.3827], ["Ga", 0.1667, 0.8333, 0.3827], ["Ga", 0.0, 0.0, 0.3827], ["Ga", 0.1667, 0.3333, 0.3827], ["Ga", 0.3333, 0.6667, 0.3827], ["Ga", 0.3333, 0.1667, 0.3827], ["Ga", 0.5, 0.5, 0.3827], ["Ga", 0.6667, 0.8333, 0.3827], ["Ga", 0.5, 0.0, 0.3827], ["Ga", 0.6667, 0.3333, 0.3827], ["Ga", 0.8333, 0.6667, 0.3827], ["Ga", 0.8333, 0.1667, 0.3827], ["N", 0.1667, 0.6667, 0.3689], ["N", 0.3333, 1.0, 0.3689], ["N", 0.1667, 0.1667, 0.3689], ["N", 0.3333, 0.5, 0.3689], ["N", 0.5, 0.8333, 0.3689], ["N", 0.5, 0.3333, 0.3689], ["N", 0.6667, 0.6667, 0.3689], ["N", 0.8333, 1.0, 0.3689], ["N", 0.6667, 0.1667, 0.3689], ["N", 0.8333, 0.5, 0.3689], ["N", 0.0, 0.8333, 0.3689], ["N", 1.0, 0.3333, 0.3689], ["H", 0.3333, 1.0, 0.3468], ["H", 0.1667, 0.1667, 0.3468], ["H", 0.3333, 0.5, 0.3468], ["H", 0.5, 0.8333, 0.3468], ["H", 0.6667, 0.6667, 0.3468], ["H", 0.6667, 0.1667, 0.3468], ["H", 0.8333, 0.5, 0.3468], ["H", 0.0, 0.8333, 0.3468], ["H", 1.0, 0.3333, 0.3468], ["Ga", 0.9969, 0.4982, 0.0011], ["Ga", 0.1669, 0.8319, 0.0004], ["Ga", 0.9995, 0.0015, 0.999], ["Ga", 0.1644, 0.3341, 0.0016], ["Ga", 0.3321, 0.6618, 0.0001], ["Ga", 0.3316, 0.1648, 0.0016], ["Ga", 0.4962, 0.497, 0.9992], ["Ga", 0.6681, 0.8332, 0.0002], ["Ga", 0.4965, 0.9948, 0.999], ["Ga", 0.6635, 0.3306, 0.0008], ["Ga", 0.8342, 0.6639, 1.0], ["Ga", 0.834, 0.165, 0.0018], ["N", 0.1652, 0.6629, 0.014], ["N", 0.3332, 0.9987, 0.0144], ["N", 0.1642, 0.1669, 0.0142], ["N", 0.3326, 0.4984, 0.0146], ["N", 0.4995, 0.8292, 0.0137], ["N", 0.4986, 0.333, 0.0139], ["N", 0.6659, 0.6634, 0.0127], ["N", 0.8344, 0.999, 0.0148], ["N", 0.6639, 0.1626, 0.013], ["N", 0.8309, 0.4975, 0.0146], ["N", 0.9997, 0.8339, 0.0129], ["N", 0.9981, 0.3335, 0.0151], ["Ga", 0.1667, 0.666, 0.0562], ["Ga", 0.3336, 0.9997, 0.0563], ["Ga", 0.1658, 0.1665, 0.0563], ["Ga", 0.3335, 0.5002, 0.0565], ["Ga", 0.5, 0.8329, 0.0559], ["Ga", 0.4998, 0.3338, 0.0562], ["Ga", 0.6664, 0.6661, 0.0556], ["Ga", 0.8339, 0.9998, 0.0565], ["Ga", 0.6658, 0.1657, 0.0559], ["Ga", 0.8332, 0.4999, 0.0565], ["Ga", 0.0001, 0.8339, 0.0557], ["Ga", 0.0, 0.3337, 0.0568], ["N", 0.0, 0.5, 0.0701], ["N", 0.1667, 0.8333, 0.0701], ["N", 0.0, 0.0, 0.0701], ["N", 0.1667, 0.3333, 0.0701], ["N", 0.3333, 0.6667, 0.0701], ["N", 0.3333, 0.1667, 0.0701], ["N", 0.5, 0.5, 0.0701], ["N", 0.6667, 0.8333, 0.0701], ["N", 0.5, 0.0, 0.0701], ["N", 0.6667, 0.3333, 0.0701], ["N", 0.8333, 0.6667, 0.0701], ["N", 0.8333, 0.1667, 0.0701], ["Ga", 0.0, 0.5, 0.1125], ["Ga", 0.1667, 0.8333, 0.1125], ["Ga", 0.0, 0.0, 0.1125], ["Ga", 0.1667, 0.3333, 0.1125], ["Ga", 0.3333, 0.6667, 0.1125], ["Ga", 0.3333, 0.1667, 0.1125], ["Ga", 0.5, 0.5, 0.1125], ["Ga", 0.6667, 0.8333, 0.1125], ["Ga", 0.5, 0.0, 0.1125], ["Ga", 0.6667, 0.3333, 0.1125], ["Ga", 0.8333, 0.6667, 0.1125], ["Ga", 0.8333, 0.1667, 0.1125], ["N", 0.1667, 0.6667, 0.1264], ["N", 0.3333, 1.0, 0.1264], ["N", 0.1667, 0.1667, 0.1264], ["N", 0.3333, 0.5, 0.1264], ["N", 0.5, 0.8333, 0.1264], ["N", 0.5, 0.3333, 0.1264], ["N", 0.6667, 0.6667, 0.1264], ["N", 0.8333, 1.0, 0.1264], ["N", 0.6667, 0.1667, 0.1264], ["N", 0.8333, 0.5, 0.1264], ["N", 0.0, 0.8333, 0.1264], ["N", 1.0, 0.3333, 0.1264], ["Ga", 0.1667, 0.6667, 0.1688], ["Ga", 0.3333, 1.0, 0.1688], ["Ga", 0.1667, 0.1667, 0.1688], ["Ga", 0.3333, 0.5, 0.1688], ["Ga", 0.5, 0.8333, 0.1688], ["Ga", 0.5, 0.3333, 0.1688], ["Ga", 0.6667, 0.6667, 0.1688], ["Ga", 0.8333, 1.0, 0.1688], ["Ga", 0.6667, 0.1667, 0.1688], ["Ga", 0.8333, 0.5, 0.1688], ["Ga", 0.0, 0.8333, 0.1688], ["Ga", 1.0, 0.3333, 0.1688], ["N", 0.0, 0.5, 0.1826], ["N", 0.1667, 0.8333, 0.1826], ["N", 0.0, 0.0, 0.1826], ["N", 0.1667, 0.3333, 0.1826], ["N", 0.3333, 0.6667, 0.1826], ["N", 0.3333, 0.1667, 0.1826], ["N", 0.5, 0.5, 0.1826], ["N", 0.6667, 0.8333, 0.1826], ["N", 0.5, 0.0, 0.1826], ["N", 0.6667, 0.3333, 0.1826], ["N", 0.8333, 0.6667, 0.1826], ["N", 0.8333, 0.1667, 0.1826], ["Ga", 0.0, 0.5, 0.225], ["Ga", 0.1667, 0.8333, 0.225], ["Ga", 0.0, 0.0, 0.225], ["Ga", 0.1667, 0.3333, 0.225], ["Ga", 0.3333, 0.6667, 0.225], ["Ga", 0.3333, 0.1667, 0.225], ["Ga", 0.5, 0.5, 0.225], ["Ga", 0.6667, 0.8333, 0.225], ["Ga", 0.5, 0.0, 0.225], ["Ga", 0.6667, 0.3333, 0.225], ["Ga", 0.8333, 0.6667, 0.225], ["Ga", 0.8333, 0.1667, 0.225], ["N", 0.1667, 0.6667, 0.2389], ["N", 0.3333, 1.0, 0.2389], ["N", 0.1667, 0.1667, 0.2389], ["N", 0.3333, 0.5, 0.2389], ["N", 0.5, 0.8333, 0.2389], ["N", 0.5, 0.3333, 0.2389], ["N", 0.6667, 0.6667, 0.2389], ["N", 0.8333, 1.0, 0.2389], ["N", 0.6667, 0.1667, 0.2389], ["N", 0.8333, 0.5, 0.2389], ["N", 0.0, 0.8333, 0.2389], ["N", 1.0, 0.3333, 0.2389], ["H", 0.3333, 1.0, 0.261], ["H", 0.1667, 0.1667, 0.261], ["H", 0.3333, 0.5, 0.261], ["H", 0.5, 0.8333, 0.261], ["H", 0.6667, 0.6667, 0.261], ["H", 0.6667, 0.1667, 0.261], ["H", 0.8333, 0.5, 0.261], ["H", 0.0, 0.8333, 0.261], ["H", 1.0, 0.3333, 0.261], ["O", 0.4598, 0.4936, 0.9599], ["Ti", 0.8569, 0.7179, 0.9242], ["O", 0.0671, 0.7019, 0.7763], ["O", 0.2215, 0.1702, 0.6922], ["O", 0.7881, 0.5967, 0.7401], ["O", 0.9202, 0.7819, 0.8563], ["O", 0.6858, 0.0858, 0.6952], ["O", 0.1408, 0.4532, 0.9103], ["O", 0.311, 0.9465, 0.7793], ["O", 0.8078, 0.829, 0.772], ["O", 0.512, 0.0008, 0.647], ["O", 0.8687, 0.1715, 0.9623], ["Ti", 0.5334, 0.1703, 0.8417], ["Ti", 0.7998, 0.4456, 0.9382], ["O", 0.7521, 0.5424, 0.9114], ["O", 0.192, 0.0283, 0.9099], ["O", 0.9713, 0.266, 0.8624], ["O", 0.4084, 0.5771, 0.9018], ["Si", 0.116, 0.8072, 0.6751], ["Ti", 0.2743, 0.2842, 0.8336], ["O", 0.0122, 0.685, 0.6975], ["Ti", 0.8276, 0.0868, 0.7172], ["O", 0.2509, 0.421, 0.8595], ["Ti", 0.9743, 0.6825, 0.7352], ["O", 0.5183, 0.0117, 0.8234], ["O", 0.7729, 0.0496, 0.7559], ["Ti", 0.4197, 0.8675, 0.7902], ["Ti", 0.9923, 0.282, 0.8215], ["Si", 0.9784, 0.423, 0.7115], ["O", 0.6793, 0.6486, 0.6951], ["Ti", 0.6054, 0.7614, 0.6853], ["O", 0.0306, 0.4384, 0.8031], ["Ti", 0.3982, 0.6634, 0.7307], ["O", 0.1564, 0.3569, 0.9616], ["O", 0.6633, 0.8277, 0.6502], ["O", 0.8351, 0.3929, 0.6945], ["O", 0.546, 0.4248, 0.7674], ["O", 0.0174, 0.7447, 0.9096], ["O", 0.8184, 0.9102, 0.8276], ["Ti", 0.5991, 0.4612, 0.8043], ["O", 0.8348, 0.8677, 0.9088], ["O", 0.7083, 0.8613, 0.9614], ["O", 0.7058, 0.0393, 0.917], ["O", 0.0077, 0.02, 0.9584], ["Si", 0.0684, 0.0628, 0.6771], ["O", 0.4542, 0.4575, 0.8291], ["O", 0.3482, 0.1681, 0.833], ["O", 0.3585, 0.1758, 0.6451], ["O", 0.5428, 0.6477, 0.7465], ["O", 0.7053, 0.8749, 0.7171], ["Ti", 0.4515, 0.5803, 0.8619], ["Ti", 0.2391, 0.6173, 0.8831], ["O", 0.9636, 0.465, 0.9608], ["Ti", 0.3224, 0.8113, 0.9441], ["O", 0.0293, 0.0893, 0.6449], ["O", 0.6485, 0.3431, 0.6493], ["Ti", 0.0541, 0.7468, 0.871], ["Ti", 0.689, 0.9969, 0.827], ["O", 0.7611, 0.6182, 0.8089], ["O", 0.811, 0.6361, 0.646], ["O", 0.2739, 0.8854, 0.6878], ["Ti", 0.6721, 0.8656, 0.758], ["Ti", 0.3991, 0.2284, 0.6812], ["O", 0.5002, 0.1458, 0.6929], ["Ti", 0.7955, 0.1677, 0.8874], ["O", 0.95, 0.275, 0.723], ["Ti", 0.8178, 0.9982, 0.9375], ["O", 0.9996, 0.5206, 0.7405], ["Ti", 0.6058, 0.5247, 0.7318], ["Ti", 0.2628, 0.5155, 0.6699], ["O", 0.6939, 0.1968, 0.8621], ["Ti", 0.2717, 0.0703, 0.8732], ["Ti", 0.3299, 0.4869, 0.9369], ["O", 0.2036, 0.3684, 0.6474], ["O", 0.6233, 0.3236, 0.8196], ["O", 0.8245, 0.2309, 0.646], ["O", 0.2823, 0.6996, 0.7987], ["O", 0.3857, 0.6918, 0.8549], ["O", 0.1164, 0.5015, 0.6914], ["O", 0.74, 0.989, 0.8663], ["O", 0.5971, 0.8622, 0.7993], ["O", 0.115, 0.7482, 0.6433], ["O", 0.1805, 0.8112, 0.9615], ["Ti", 0.4614, 0.9639, 0.6837], ["O", 0.3242, 0.6507, 0.959], ["O", 0.327, 0.6591, 0.646], ["Ti", 0.6622, 0.5197, 0.6659], ["O", 0.2606, 0.3042, 0.9168], ["O", 0.2436, 0.5483, 0.7508], ["O", 0.8462, 0.3293, 0.9153], ["O", 0.8213, 0.1526, 0.8103], ["O", 0.2115, 0.8967, 0.8594], ["O", 0.5169, 0.505, 0.6464], ["Ti", 0.1272, 0.2908, 0.8872], ["Ti", 0.1289, 0.5704, 0.7762], ["O", 0.2893, 0.7659, 0.9048], ["O", 0.9544, 0.0558, 0.6995], ["O", 0.1312, 0.2471, 0.8101], ["O", 0.3125, 0.1589, 0.9624], ["O", 0.0667, 0.9121, 0.8005], ["O", 0.4707, 0.955, 0.9602], ["O", 0.0866, 0.6013, 0.8647], ["O", 0.4694, 0.835, 0.7535], ["O", 0.165, 0.1668, 0.8658], ["O", 0.0835, 0.8753, 0.743], ["Si", 0.1447, 0.8767, 0.7751], ["O", 0.6415, 0.6866, 0.8648], ["Ti", 0.9914, 0.3309, 0.9402], ["Ti", 0.7161, 0.2426, 0.6727], ["Ti", 0.7972, 0.8471, 0.8668], ["O", 0.4083, 0.5655, 0.6977], ["O", 0.4534, 0.1485, 0.8791], ["O", 0.0574, 0.9128, 0.674], ["O", 0.6628, 0.3394, 0.9608], ["Ti", 0.1811, 0.1307, 0.9381], ["O", 0.5397, 0.3942, 0.7015], ["Ti", 0.8748, 0.8101, 0.805], ["O", 0.4624, 0.8041, 0.6982], ["O", 0.8511, 0.6437, 0.9603], ["O", 0.977, 0.1767, 0.9134]]}, "definitions": "The barrier for holes is the channel's valence edge less the insulator's, and that for electrons is the insulator's conduction edge less the channel's. By our own rule, the glass's valence edge passes over one filled level for every 20 anions, which in oxides usually puts it 0.2 to 0.7 eV under the highest, and with nitrogen can put it further. Its conduction edge passes over up to as many empty levels that are spread over fewer than ten atoms.", "run_times": ["r²SCAN and HSE06 on the channel's crystal (4 atoms): 11 s on 16 vCPUs (Intel Xeon).", "melt, quench and vibrations of the glass with PET-MAD, 6 runs (108 atoms): 3,238 to 3,544 s each on 4 vCPUs (AMD EPYC).", "r²SCAN relaxation of the glass in the DFT code, 6 runs (108 atoms): 211 to 749 s each on 16 vCPUs (AMD EPYC, Intel Xeon).", "levels of the glass in the DFT code, once with HSE06 and twice with dielectric-dependent PBE0, 6 runs (108 atoms): 334 to 877 s each on 16 vCPUs (AMD EPYC, Intel Xeon).", "melt and quench of the insulator on the channel with PET-MAD, 10 runs (288 atoms): 1,422 to 3,079 s each on 16 vCPUs (AMD EPYC, Intel Xeon).", "r²SCAN relaxation of the stack in the DFT code, 10 runs (378 atoms): 471 to 1,401 s each on 16 vCPUs (AMD EPYC, Intel Xeon)."]}